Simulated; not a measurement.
{"formula": "Cu2CdIn2Se5", "space_group": "Cm", "property": "band gap", "method": {"name": "HSE06, without phonons or spin–orbit coupling, but for the values that name the coupling", "program": "dft", "known_error": "In our tests on 80 compounds of Cu or Ag, HSE06 missed the measured gap by 0.35 eV on average, and was usually too narrow."}, "notes": ["The change that spin–orbit coupling makes to the gap is from HSE06 made self-consistent with it.", "The remaining notes are on the crystal's structure and ground state.", "r²SCAN+rVV10 puts Cu's and Ag's filled d levels too high, so such a compound's gap is typically 0.6 to 1.1 eV too narrow, and can close."], "structure": {"cell": {"a": 21.541, "b": 4.139, "c": 5.826, "beta": 105.61}, "sites": [["Cu", "2a", 0, 0, 0], ["Cu", "2a", 0.1914, 0, 0.1984], ["Cd", "2a", 0.4007, 0, 0.417], ["In", "2a", 0.5951, 0, 0.6087], ["In", "2a", 0.7939, 0, 0.8169], ["Se", "2a", 0.0953, 0, 0.3332], ["Se", "2a", 0.288, 0, 0.5324], ["Se", "2a", 0.4988, 0, 0.7927], ["Se", "2a", 0.6948, 0, 0.9895], ["Se", "2a", 0.9031, 0, 0.1385]], "relaxed_in": "r²SCAN+rVV10", "starting_structure": "a calculated one, made by putting other elements into a structure from the Materials Project or the Crystallography Open Database and relaxing it with the learned potential PET-OMat"}, "values": {"band_gap_eV": 0.61, "gap_type": "direct", "valence_top_at": "Γ", "conduction_bottom_at": "Γ", "least_direct_gap_eV": 0.61, "band_gap_with_spin_orbit_eV": 0.57, "least_direct_gap_with_spin_orbit_eV": 0.57}, "ground_state": {"method": "r²SCAN+rVV10", "program": "dft", "energy_above_hull_meV_per_atom": 11, "band_gap_eV": 0.0, "magnetic_order": "none"}, "notes_on_the_results": {"notes": ["The structure was relaxed as a metal's, since r²SCAN+rVV10 leaves it no gap."]}, "run_times": {"this_property": ["HSE06 single point with band energies, 6 runs (10 atoms): from 28 s (25 k-points, bands at 1 k-point) to 61 s (64 k-points, bands at 5 k-points) on 16 vCPUs (AMD EPYC), summing to 3.9 min.", "HSE06 single point, 3 runs (10 atoms): from 61 s (25 k-points) to 2.4 min (64 k-points) on 16 vCPUs (AMD EPYC), summing to 4.5 min.", "r²SCAN+SOC single point with band energies (10 atoms, 120 k-points, with a search for the band edges over many further k-points): 1.8 min on 16 vCPUs (AMD EPYC).", "HSE06+SOC single point with band energies, 2 runs (10 atoms, 36 k-points): 2.4 min (bands at 5 k-points) and 3.0 min (bands at 1 k-point) on 32 vCPUs (AMD EPYC).", "r²SCAN single point (10 atoms, 40 k-points): 14 s on 4 vCPUs (AMD EPYC).", "r²SCAN single point (10 atoms, 405 k-points): 22 s on 16 vCPUs (AMD EPYC).", "r²SCAN single point with band energies (10 atoms, 192 k-points, bands at 283 k-points): 30 s on 16 vCPUs (AMD EPYC).", "r²SCAN single point with band energies (10 atoms, 192 k-points, bands at 16 k-points): 45 s on 4 vCPUs (AMD EPYC).", "Together these used 5.9 vCPU-hours."]}}